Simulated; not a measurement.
{"formula": "MgRh3B", "space_group": "Imm2", "property": "optical response and colour of a metal", "method": {"name": "r²SCAN", "program": "dft", "known_error": "In our tests on 21 metals, its reflectance near 633 nm missed the measured one by 4 percentage points in the median, but by 19 to 28 in copper, TiN and AuAl₂, and in an earlier test by 38 in VN."}, "notes": ["The spectrum is that of independent particles, without local fields or spin–orbit coupling. The free electrons' damping isn't calculated, but taken as 0.1 eV. The transitions between bands are smeared by 0.1 eV, and their lifetimes, which would smooth peaks and dips, are left out.", "A reflectance is a flat surface's at normal incidence, and the colour is that of its mirror reflection in daylight. They and ε are means over polarisations. The film is free-standing and has that mean ε, and the sunlight is AM1.5G. The sphere is far smaller than the wavelength, and a value for a range is a mean over photon energy.", "These are the figures of the magnetic order that is given, and can change much with that order. The plasma energy and colour can be far off if the moments are false.", "The lowest plasmon is taken as the first energy at which ε₁ rises through zero with an ε₂ under 2, or under 5 if that zero is sharp. The strongest peak of energy loss can lie far higher. Over 8 eV ε₁ often grazes zero, so the plasmon can be many eV wide, and another zero could have counted. Its energy hasn't been tested against measurement."], "caution": "The crystal's structure or ground state is in some doubt; see the notes after the results.", "values": {"unscreened_plasma_energy_of_free_electrons_eV": 4.91, "least_unscreened_plasma_energy_over_polarisations_eV": 3.24, "polarisation_of_plasmon_and_onset": "along a", "lowest_plasmon_eV": 15.67, "interband_onset_eV": null, "reflectance_percent": {"450 nm": 61, "550 nm": 64, "633 nm": 63, "650 nm": 64}, "permittivity_at_633_nm": {"ε1": -7.3, "ε2": 26}, "interband_ε2": {"0.5 eV": 67, "0.75 eV": 49, "1 eV": 41, "1.25 eV": 36, "1.5 eV": 28, "2 eV": 25, "3 eV": 11, "5 eV": 5.9}, "plasmonic_quality_−ε1/ε2_at_633_nm": 0.28, "colour_CIELAB": {"L*": 84, "a*": -1, "b*": 2, "C*": 2}, "sunlight_absorbed_by_an_opaque_piece_percent": 34, "daylight_through_a_10_nm_film_percent": 19, "width_of_hyperbolic_range_eV": 0.0, "absorption_of_a_small_sphere_in_water_um2_per_um3": {"400 to 700 nm": 15, "700 to 1350 nm": 4.1}, "mean_interband_ε2_from_800_to_2500_nm": 43}, "structure": {"cell": {"a": 2.815, "b": 5.434, "c": 8.617}, "sites": [["Mg", "2a", 0, 0, 0], ["Rh", "2a", 0, 0, 0.4548], ["Rh", "4d", 0, 0.2592, 0.7285], ["B", "2b", 0, 0.5, 0.1487]], "relaxed_in": "r²SCAN", "starting_structure": "a calculated one from the Alexandria database"}, "ground_state": {"method": "r²SCAN", "program": "dft", "energy_above_hull_meV_per_atom": 72, "magnetic_order": "ferromagnetic"}, "notes_on_the_results": {"notes": ["The free electrons' plasma energy is 4.91 eV (6.1 along a, 5.0 along b and 3.2 along c). The plasmon is given for light polarised along a, where the crystal conducts best. That polarisation's ε₁ first rises through zero at 7.79 eV, but with an ε₂ of 3.2 that is too damped to count as a plasmon. With such a loss a zero counts only if its width is under a fifth of its energy, and this one's width is 4.27 eV. The lowest zero that is sharp, or has little loss, is the plasmon at 15.67 eV.", "For light polarised along a, the ε₂ of the transitions between bands is already over 1 at 0.3 eV, the lowest energy that is looked at, so no onset is given. A clear window, in which it stays under 1 just above the plasmon, is looked for only where the plasmon lies under 5 eV.", "At 633 nm, depending on the polarisation, it reflects 64% along a, 62% along b and 64% along c, a contrast of 3 points by the unrounded values.", "The absorption of a small sphere of it in water has no strong, clear peak between 0.5 and 5 eV, but rises to 70 μm² per μm³ by 5 eV. The sphere's plasmon needs ε₁ near −3.5 and a small ε₂.", "From 4.91 eV to 6.01 eV, ε₁ is negative for one polarisation and positive for another, and that is the widest of several such stretches. But to count as hyperbolic it has to be larger in size than ε₂ in both, and no such range is 0.05 eV wide. Within that stretch it comes nearest at 5.65 eV, where ε is −1.0 + 6.3i along a, 0.42 + 6.7i along b and 1.1 + 6.6i along c.", "The remaining notes are on the crystal's structure and ground state.", "DFT often gives a metal weak moments that the real one lacks, so this one's may not be real."]}, "run_times": {"this_property": ["r²SCAN single point with independent-particle optics (5 atoms, 1,296 k-points, 324-point k-mesh for the optics, 71 bands, k·p interpolation between the k-points, spin-polarised): 3.2 min on 4 vCPUs (Intel Xeon)."]}}